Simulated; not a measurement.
{"formula": "Fe4RhAl5", "space_group": "Pmmm", "property": "plasma frequency and Fermi velocity", "method": {"name": "r²SCAN", "program": "The DFT code and BoltzTraP2 26.3.1", "known_error": "In our tests on 28 metals, its plasma frequencies missed the measured ones by 13% in the median and were mostly too high, most of all in the magnets Fe and FeSn, at 1.7 and 2.6 times the measured."}, "notes": ["BoltzTraP2 interpolated the bands from 2580 irreducible k-points. The sums over the Fermi surface are at 300 K, without spin–orbit coupling. The plasma frequency is Drude's, unscreened. All electrons are taken to have one mean free path λ, which isn't calculated. Correlations that make electrons heavier are left out.", "These are the figures of the magnetic order that is given, and can change much with that order.", "The remaining notes are on the crystal's structure and ground state.", "r²SCAN puts the magnetic metals Cr, Fe and Co too low in energy beside many of their compounds, so one that has been made can seem unstable, most of all where that element is among its competing phases.", "r²SCAN can give a metal moments that are too large, or that the real one lacks, and can choose the wrong order."], "structure": {"cell": {"a": 2.932, "b": 3.152, "c": 13.673}, "sites": [["Fe", "2q", 0, 0, 0.212], ["Fe", "2q", 0, 0, 0.3956], ["Rh", "1a", 0, 0, 0], ["Al", "1h", 0.5, 0.5, 0.5], ["Al", "2t", 0.5, 0.5, 0.1056], ["Al", "2t", 0.5, 0.5, 0.3022]], "relaxed_in": "r²SCAN", "starting_structure": "a calculated one from the Alexandria database"}, "values": {"plasma_frequency_eV": 2.24, "rms_fermi_velocity_1e5_m_per_s": 2.85, "resistivity_times_mean_free_path_1e-16_ohm_m2": 31.9, "lowest_plasma_frequency_eV": 1.88, "highest_plasma_frequency_eV": 2.83, "resistivity_times_mean_free_path_along_best_axis_1e-16_ohm_m2": 21.5, "resistivity_times_mean_free_path_along_worst_axis_1e-16_ohm_m2": 45.8}, "ground_state": {"method": "r²SCAN", "program": "dft", "energy_above_hull_meV_per_atom": 46, "magnetic_order": "antiferromagnetic"}, "notes_on_the_results": {"notes": ["The plasma frequency is 2.83 eV along b, 1.89 along a and 1.88 along c, with a root mean square of 2.24. On their own k-mesh, these sums have 0.30 states per eV and atom at the Fermi level.", "The resistivity times λ is 21.5 × 10⁻¹⁶ Ω m² along b, 39.0 along a and 45.8 along c, with a harmonic mean of 31.9.", "The remaining notes are on the crystal's structure and ground state.", "The crystal's relaxation began in space group P4/mmm with 10 atoms in the primitive cell, and didn't keep that symmetry."]}, "run_times": {"this_property": ["r²SCAN single point with band energies, 16 runs (20 atoms, 392 k-points, spin-polarised): from 39 s (bands at 70 k-points) to 97 s (bands at 430 k-points) on 16 vCPUs (AMD EPYC), summing to 19 min.", "BoltzTraP2, band interpolation and Boltzmann transport, 5 runs (20 atoms, 16 bands): from 6 s (70 irreducible k-points) to 60 s (2,580 irreducible k-points) on 4 vCPUs (AMD EPYC), summing to 95 s.", "Together these used 5.1 vCPU-hours."]}}